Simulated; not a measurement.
{"formula": "Sc(NO3)3", "space_group": "P2_1/c", "property": "refractive index and optical absorption", "method": {"name": "r²SCAN+rVV10 by independent particles, moved to HSE06's gap, without excitons, local fields, phonons or spin–orbit coupling", "program": "dft", "known_error": "In our tests on 54 crystals with direct gaps over 1.2 eV, it missed the refractive index measured below the gap by 3% on average, while Abbe numbers were about a quarter too high, and absorption near the edge was often only half the measured."}, "notes": ["Local fields would lower the index and the absorption most for light polarised perpendicular to its layers. In our tests on four layered semiconductors, that index less the one within the layers was 0.2 to 0.6 too high, so a large birefringence may be half the real one, and a small one many times too small or of the wrong sign.", "The nitrate ion also absorbs light near 4.1 eV, by an excitation within the ion, which a band gap leaves out (in water at 303 nm: Holliman et al., 2017, Sci. Rep. 7, 11105).", "Coordinates of k are in the reciprocal axes of the conventional cell.", "The remaining notes are on the crystal's structure and ground state.", "The gap in r²SCAN+rVV10 is typically 20 to 30% too narrow, by our tests."], "structure": {"cell": {"a": 10.813, "b": 5.811, "c": 9.256, "beta": 96.69}, "sites": [["Sc", "4e", 0.2305, 0.1823, 0.2285], ["N", "4e", 0.0126, 0.1127, 0.6737], ["N", "4e", 0.2818, 0.7385, 0.2188], ["N", "4e", 0.3913, 0.2153, 1.0116], ["O", "4e", 0.0562, 0.252, 0.0861], ["O", "4e", 0.0828, 0.0674, 0.7886], ["O", "4e", 0.093, 0.5328, 0.8531], ["O", "4e", 0.2112, 0.6646, 0.6188], ["O", "4e", 0.2743, 0.2385, 0.9643], ["O", "4e", 0.3092, 0.5324, 0.2124], ["O", "4e", 0.3249, 0.6395, 0.8238], ["O", "4e", 0.412, 0.1577, 0.1434], ["O", "4e", 0.4714, 0.2528, 0.4339]], "relaxed_in": "r²SCAN+rVV10", "starting_structure": "a guess, made by putting other elements into another crystal's structure, and relaxing or resizing it with learned potentials"}, "values": {"refractive_index_at_long_wavelengths": 1.77, "electronic_permittivity": 3.12, "refractive_index_at_589_nm": 1.8, "refractive_index_at_589_nm_by_polarisation": {"along b": 1.75, "at 40° from c": 1.78, "at 46° from a": 1.87}, "birefringence_at_long_wavelengths": 0.116, "birefringence_at_589_nm": 0.122, "abbe_number": 33, "onset_of_direct_absorption_at_1_per_μm_eV": 5.27, "onset_above_band_gap_eV": 0.13, "onset_of_direct_absorption_at_10_per_μm_eV": 5.8, "direct_absorption_at_589_nm_per_μm": 0, "efficiency_of_an_ideal_solar_cell_0.5_μm_thick_by_direct_absorption_percent": 0.0}, "ground_state": {"method": "r²SCAN+rVV10", "program": "dft", "energy_above_hull_meV_per_atom": 0, "magnetic_order": "none"}, "notes_on_the_results": {"notes": ["Every transition is moved up by 1.44 eV, which makes the least direct gap 5.15 eV, as in HSE06. That is also its band gap, to within 0.02 eV.", "The transition across r²SCAN+rVV10's least direct gap, at the zone-boundary point k = (0.5, 0, 0), is forbidden or nearly so: its Kane energy 2|p|²/m is under 0.01 eV. The first transition at that point whose mean Kane energy is 1 eV or more lies 1.10 eV higher.", "Some polarisation reaches 1 per μm at 5.25 eV, and at 5.52 eV all of them do, a spread of 0.28 eV. The first polarisation lies at 27° from a and the last at 31° from a, 58° apart.", "Up to 12 eV, the mean ε₂, smoothed by 0.1 eV, has a peak of 7.0 at 7.0 eV.", "The onsets share the error of HSE06's gap. In our tests on crystals other than halides to which it gave 4 to 6 eV, HSE06 missed 14 measured band gaps by 0.4 eV on average, nearly always too narrow, and 28 edges of absorption by as much, either way."]}, "run_times": {"this_property": ["HSE06 single point with band energies (52 atoms, 12 k-points, bands at 7 k-points): 47 s on 16 vCPUs (AMD EPYC).", "r²SCAN+rVV10 single point with independent-particle optics (52 atoms, 32 k-points, 16-point k-mesh for the optics, 314 bands, k·p interpolation between the k-points): 53 s on 16 vCPUs (AMD EPYC).", "r²SCAN+rVV10 single point with independent-particle optics (52 atoms, 32 k-points, 1 k-point for the optics, 102 empty bands): 33 s on 16 vCPUs (AMD EPYC).", "Together these used 35 vCPU-minutes."]}}